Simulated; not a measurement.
{"material": "Hf0.5Zr0.5O2 with Gd on 3.12% of the cation sites and Ta on 3.12% of the cation sites, stress-free", "series": ["Hf0.5Zr0.5O2 with 1 X on cation sites and 1 Ta on cation sites, in a cell of 32 formula units, stress-free: the element X changes", "Fluorite oxides with 1 Gd on cation sites and 1 Ta on cation sites, in a cell of 32 formula units, stress-free: the host changes", "Hf0.5Zr0.5O2 with n Gd on cation sites and n Ta on cation sites, in a cell of 32 formula units, stress-free: the number n changes"], "method": "Plane-wave PAW DFT in our DFT code, with static nuclei, in a neutral periodic cell of 32 formula units, Hf15Zr15GdTaO64. Structures were searched with the learned potential PET-MAD, which also proposed the steps, and relaxed on r²SCAN+rVV10's forces at the k-point (¼, ¼, ¼). Values in r²SCAN, PBEsol and LDA are each relaxed again in that functional, on its own lattice, and HSE06's are single points on the r²SCAN+rVV10 structures. Energies, gaps and charges are taken on four k-points that include Γ, after a search for lower electronic states, which also tries spin in the main method, and in the others if the gap is narrow. A gap is between the last filled and the first empty level there, a defect's included. The smooth cutoff is centred at 570 eV, or 510 eV in HSE06. The cell's edges are free and its angles held. The polar phase's long axis is a, its polar and spacer layers alternate along b, and its polar axis is c. Space groups are those of the pure oxides. The starting state was tested for a plateau by relaxing its atoms further, towards 0.001 eV/Å, and then its cell if they moved, and any fall of over 0.5 meV per formula unit was kept. The reversed states and any minimum on a route weren't tested so. The cations are in one fixed quasi-random arrangement. The 4f shell of Gd is held in the core. Coordinations are Hoppe's effective ones, with their weighted bond lengths. The dopants' and vacancies' sites aren't searched again in the reversed state, so it can differ in energy. Uniform reversal is a climbing elastic band on which the rows of anions along c are held in step, as is the ions' net shift along a and b. The atoms are otherwise free. A barrier is its top over the starting state. That top wasn't tested for a second unstable direction, so a lower way may lie beside it. The polarisation is half the charge that a reversal moves along c, by Berry phases. Those phases, and the images' and the reversed state's energies, are at (¼, ¼, ¼). The steepest slope is the field along c at which the band's own path would run downhill throughout. Nothing is relaxed in a field, so it only estimates the intrinsic coercive field. Real films switch by nuclei and moving walls, at lower fields. The free path holds no atoms, and its barrier depends on the cell's size. It was searched with PET-MAD, on which its way between the saddles rests. The other methods have only the saddle that is highest in the main one.", "known_errors": ["The checks against measurements give mean differences, for r²SCAN+rVV10 unless another method is named. Our marks were set beforehand. A value's is in brackets, and changes between compositions or stresses have to be within 50% of their size, with 80% going the right way.", "The polarisation by the tetragonal route, against spontaneous ones inferred from Y-doped HfO2 films: 12% off on 3 values (mark 20%). This met our marks.", "That polarisation, against √3 times the remanent one of (111) HfO2 films with Ce, Y or Zr: 2.1 times as large on 5 values (mark 20%); the changes are 46% off; 2 of 2 go the right way. This missed our marks. A remanent value counts only the part of a film that is polar and switches.", "The steepest slope of a uniform reversal's energy against its polarisation, on the route where it's least, against the coercive fields along c of (111) HfO2 films with Ce, Y or Zr: 7.7 times as large on 5 values (mark 50%). This missed our marks. Films switch by nuclei and moving walls.", "Barriers have no measured values. Other dopants weren't checked, nor the effects of vacancies or strain.", "VASP's r²SCAN+rVV10 differs by 4% on 22 barriers (of 74 meV per formula unit on average).", "In undoped crystals, on 24 barriers (of 106 meV per formula unit on average), the differences from the RPA are 5% for r²SCAN+rVV10, 7% for r²SCAN, 5% for PBEsol, 9% for LDA and 12% for HSE06.", "The free path is searched twice, the second time harder, and the lower sound one is kept. ", "Our DFT code warns that the Berry phases' mesh is coarse, but 2×2×4 k-points changed 15 polarisations by 0.3% at most.", "Another quasi-random arrangement of the dopants changed 48 uniform barriers by 11% on average, and 37 meV per formula unit at most."], "starting_state": {"r²SCAN+rVV10": {"a_b_c_A": [5.257, 5.047, 5.071], "volume_per_cation_site_A3": 33.64, "by_element": {"Gd": {"coordination": 6.8, "bond_A": 2.286, "bader_charge_e": 2.21}, "Hf": {"coordination": 6.8, "bond_A": 2.134, "bader_charge_e": 2.73}, "Zr": {"coordination": 6.7, "bond_A": 2.145, "bader_charge_e": 2.69}, "Ta": {"coordination": 6.6, "bond_A": 2.046, "bader_charge_e": 3.04}, "O": {"coordination": 3.4, "bond_A": 2.137, "bader_charge_e": -1.35}}, "mean_anion_shifts_from_fluorite_A": {"tetragonal_along_a": 0.355, "polar_along_c": 0.287, "antipolar_along_c": 0.283}}, "gap_eV": {"r²SCAN+rVV10": 4.2, "HSE06": 5.34}}, "uniform_reversal": {"by the tetragonal structure": {"motion": "The threefold oxygens go back through their fluorite sites, and the same layers end polar.", "barrier_meV_per_formula_unit": {"r²SCAN+rVV10": 57.1, "r²SCAN": 56.0, "PBEsol": 54.0, "LDA": 51.8, "HSE06": 54.5}, "polarisation_uC_per_cm2": {"r²SCAN+rVV10": 53.6, "r²SCAN": 51.4, "PBEsol": 54.0, "LDA": 56.3}, "steepest_slope_as_a_field_there_and_back_MV_per_cm": {"r²SCAN+rVV10": [13.9, 13.6], "r²SCAN": [13.6, 13.1], "PBEsol": [13.2, 13.2], "LDA": [13.6, 13.7]}, "reversed_state's_energy_meV_per_formula_unit": {"r²SCAN+rVV10": -1.7, "r²SCAN": -1.6, "PBEsol": -1.4, "LDA": -1.6}, "r²SCAN+rVV10": {"tetragonal_minimum": "yes", "anions'_mean_travel_against_the_cations_A": 0.574, "effective_charge_of_an_anion_over_that_travel_e": -1.96, "images": {"charge_switched_uC_per_cm2": [0.0, 7.3, 14.4, 22.1, 32.4, 41.3, 54.8, 67.3, 74.4, 85.1, 93.0, 100.0, 107.1], "energy_meV_per_formula_unit": [0.0, 8.0, 27.0, 47.2, 57.1, 53.0, 47.7, 52.3, 54.8, 44.7, 24.2, 6.0, -1.7], "largest_force_left_eV_per_A": 0.07}}, "top": {"r²SCAN+rVV10": {"a_b_c_A": [5.229, 5.077, 5.08], "volume_per_cation_site_A3": 33.72, "by_element": {"Gd": {"coordination": 7.5, "bond_A": 2.316, "bader_charge_e": 2.22}, "Hf": {"coordination": 6.3, "bond_A": 2.124, "bader_charge_e": 2.74}, "Zr": {"coordination": 6.4, "bond_A": 2.139, "bader_charge_e": 2.69}, "Ta": {"coordination": 5.2, "bond_A": 1.98, "bader_charge_e": 3.02}, "O": {"coordination": 3.1, "bond_A": 2.129, "bader_charge_e": -1.35}}, "mean_anion_shifts_from_fluorite_A": {"tetragonal_along_a": 0.296, "polar_along_c": 0.104, "antipolar_along_c": 0.073}}, "gap_eV": {"r²SCAN+rVV10": 4.36, "HSE06": 5.51}}}, "with the layers changing roles": {"motion": "The spacer layers turn polar as the polar ones turn into spacers. Halfway is the Pbcn structure, or the tetragonal one where the antipolar shift vanishes.", "barrier_meV_per_formula_unit": {"r²SCAN+rVV10": 89.6, "r²SCAN": 61.3, "PBEsol": 89.2, "HSE06": 47.3}, "HSE06_along_the_band": {"about": "The r²SCAN+rVV10 top is image 8, where the start is 0. HSE06 was run on each inner image whose r²SCAN+rVV10 energy over the start is positive and exceeds 80% of HSE06's at that top, and its highest counts as its top. Its own path wasn't relaxed.", "energy_by_image_meV_per_formula_unit": {"2": 29.1, "3": 42.4, "4": 34.9, "5": 23.8, "6": 14.4, "7": 26.4, "8": 41.7, "9": 47.3, "10": 31.6}}, "another_way": "In r²SCAN+rVV10 this band keeps an antipolar shift halfway, as the Pbcn structure does. A second band to the same state, begun by the tetragonal structure, has a barrier of 57.1 meV per formula unit. So this route's other values aren't for the lowest way to that state.", "polarisation_uC_per_cm2": {"r²SCAN+rVV10": 53.5, "r²SCAN": 51.3, "PBEsol": 54.0, "LDA": 56.2}, "steepest_slope_as_a_field_there_and_back_MV_per_cm": {"r²SCAN+rVV10": [14.6, 15.4], "r²SCAN": [11.5, 12.3], "PBEsol": [14.6, 15.3]}, "reversed_state's_energy_meV_per_formula_unit": {"r²SCAN+rVV10": -0.2, "r²SCAN": 0.0, "PBEsol": -0.2, "LDA": -0.4}, "no_field": "In LDA the band takes another way, or is too irregular for one.", "antipolar_shift_near_halfway_A": {"r²SCAN+rVV10": 0.38, "r²SCAN": 0.39, "PBEsol": 0.38, "LDA": 0.01}, "r²SCAN+rVV10": {"anions'_mean_travel_against_the_cations_A": 0.574, "effective_charge_of_an_anion_over_that_travel_e": -1.96, "images": {"charge_switched_uC_per_cm2": [0.0, 10.4, 21.9, 33.5, 44.5, 49.3, 53.2, 57.3, 63.5, 73.3, 84.4, 96.4, 107.0], "energy_meV_per_formula_unit": [0.0, 14.3, 48.5, 76.9, 86.7, 84.8, 82.7, 86.0, 89.7, 80.3, 50.5, 14.0, -0.2], "largest_force_left_eV_per_A": 0.08}}, "top": {"r²SCAN+rVV10": {"a_b_c_A": [5.554, 5.023, 5.15], "volume_per_cation_site_A3": 35.92, "by_element": {"Gd": {"coordination": 6.2, "bond_A": 2.283, "bader_charge_e": 2.22}, "Hf": {"coordination": 5.8, "bond_A": 2.082, "bader_charge_e": 2.73}, "Zr": {"bond_A": 2.098, "bader_charge_e": 2.7}, "Ta": {"bond_A": 1.985, "bader_charge_e": 3.05}, "O": {"coordination": 2.8, "bond_A": 2.089, "bader_charge_e": -1.36}}, "mean_anion_shifts_from_fluorite_A": {"tetragonal_along_a": 0.492, "polar_along_c": -0.061, "antipolar_along_c": 0.313}}, "gap_eV": {"r²SCAN+rVV10": 4.63, "HSE06": 5.77}}}, "across the cation planes": {"motion": "The threefold oxygens go on through a plane of cations, by the Pbcm structure. That moves charge the opposite way to the other two routes.", "barrier_meV_per_formula_unit": {"r²SCAN+rVV10": 145.7, "r²SCAN": 159.0, "PBEsol": 148.6, "LDA": 144.1, "HSE06": 178.2}, "polarisation_uC_per_cm2": {"r²SCAN+rVV10": 67.1, "r²SCAN": 68.7, "PBEsol": 67.0, "LDA": 66.7}, "steepest_slope_as_a_field_there_and_back_MV_per_cm": {"r²SCAN+rVV10": [15.8, 16.1], "r²SCAN": [16.8, 17.1], "PBEsol": [16.7, 17.1], "LDA": [17.3, 18.0]}, "reversed_state's_energy_meV_per_formula_unit": {"r²SCAN+rVV10": 0.7, "r²SCAN": 0.9, "PBEsol": 0.7, "LDA": 0.5}, "r²SCAN+rVV10": {"anions'_mean_travel_against_the_cations_A": 0.693, "effective_charge_of_an_anion_over_that_travel_e": -2.03, "images": {"charge_switched_uC_per_cm2": [0.0, 8.1, 18.9, 32.9, 49.4, 67.5, 85.6, 101.6, 115.4, 126.1, 134.3], "energy_meV_per_formula_unit": [0.0, 9.1, 38.2, 84.6, 128.3, 145.5, 128.5, 85.5, 39.3, 9.9, 0.7], "largest_force_left_eV_per_A": 0.08}}, "top": {"r²SCAN+rVV10": {"a_b_c_A": [5.28, 4.993, 4.978], "volume_per_cation_site_A3": 32.81, "by_element": {"Gd": {"coordination": 6.8, "bond_A": 2.303, "bader_charge_e": 2.2}, "Hf": {"coordination": 6.2, "bond_A": 2.119, "bader_charge_e": 2.72}, "Zr": {"coordination": 6.1, "bond_A": 2.128, "bader_charge_e": 2.67}, "Ta": {"coordination": 5.8, "bond_A": 2.006, "bader_charge_e": 3.02}, "O": {"coordination": 3.1, "bond_A": 2.109, "bader_charge_e": -1.35}}, "mean_anion_shifts_from_fluorite_A": {"tetragonal_along_a": 0.373, "polar_along_c": 0.623, "antipolar_along_c": 0.622}}, "gap_eV": {"r²SCAN+rVV10": 4.25, "HSE06": 5.32}}}}, "easiest_uniform_route": {"r²SCAN+rVV10": "by the tetragonal structure or with the layers changing roles (within 2 meV)", "note": "r²SCAN+rVV10 counts the second band with the layers changing roles. The other methods have only the first bands."}, "lowest_free_path_found": {"search": "PET-MAD relaxed 14 paths, towards 3 reversed states. The one that was kept, by its r²SCAN+rVV10 top, began as the route by the tetragonal structure, taken as a moving front. It has 2 high summits in PET-MAD, of which r²SCAN+rVV10 refined 1. No path began from the second, lower band with the layers changing roles, which might have led to a lower one.", "barrier_meV_per_formula_unit": {"r²SCAN+rVV10": 51.1, "r²SCAN": 51.3, "PBEsol": 48.6, "LDA": 43.0, "HSE06": 49.9}, "r²SCAN+rVV10": {"barrier_eV_per_cell": 1.64, "barrier_over_the_lowest_uniform_one": 0.89, "rows_of_oxygen_at_the_top": {"under a fifth of the way": 0, "on their way": 8, "over four fifths of the way": 0}}, "top": {"r²SCAN+rVV10": {"a_b_c_A": [5.217, 5.075, 5.078], "volume_per_cation_site_A3": 33.61, "by_element": {"Gd": {"bond_A": 2.323, "bader_charge_e": 2.21}, "Hf": {"coordination": 6.4, "bond_A": 2.129, "bader_charge_e": 2.74}, "Zr": {"coordination": 6.5, "bond_A": 2.146, "bader_charge_e": 2.7}, "Ta": {"coordination": 5.5, "bond_A": 1.995, "bader_charge_e": 3.03}, "O": {"coordination": 3.2, "bond_A": 2.136, "bader_charge_e": -1.35}}, "mean_anion_shifts_from_fluorite_A": {"tetragonal_along_a": 0.286, "polar_along_c": 0.082, "antipolar_along_c": 0.052}}, "gap_eV": {"r²SCAN+rVV10": 4.42, "HSE06": 5.57}}}, "changes": {"from": "Hf0.5Zr0.5O2, stress-free", "the barrier to uniform reversal by the tetragonal structure, in meV per formula unit": {"r²SCAN+rVV10": -5.1, "r²SCAN": -5.1, "PBEsol": -5.2, "LDA": -5.1, "HSE06": -4.9, "methods_agree_on_the_sign": "yes"}, "the barrier to uniform reversal with the layers changing roles, in meV per formula unit": {"r²SCAN+rVV10": -8.7, "r²SCAN": -8.8, "PBEsol": -8.1, "HSE06": -7.0, "methods_agree_on_the_sign": "yes among these, but there is no value in LDA"}, "the barrier to uniform reversal across the cation planes, in meV per formula unit": {"r²SCAN+rVV10": -2.5, "r²SCAN": -2.8, "PBEsol": -3.8, "LDA": -4.2, "HSE06": -3.3, "methods_agree_on_the_sign": "yes"}, "the barrier on the lowest free path found, in meV per formula unit": {"methods_agree_on_the_sign": "yes", "note": "The two paths lead to different reversed states, by different routes, which the methods can rank differently."}, "the polarisation that reverses by the tetragonal structure, in μC/cm²": {"r²SCAN+rVV10": -0.2, "r²SCAN": -0.6, "PBEsol": -0.5, "LDA": -0.4, "methods_agree_on_the_sign": "too close to tell"}, "the polarisation that reverses across the cation planes, in μC/cm²": {"r²SCAN+rVV10": -0.2, "r²SCAN": 0.2, "PBEsol": 0.0, "LDA": 0.0, "methods_agree_on_the_sign": "too close to tell"}}, "r²SCAN+rVV10_structure_at_the_top_by_the_tetragonal_structure": {"cell_A": [[10.459, 0.0, 0.0], [0.0, 10.154, 0.0], [0.0, 0.0, 10.161]], "fractional_positions": {"Gd": "0.0019 0.9997 0.0166", "Hf": "0.0076 0.0056 0.5132; 0.9982 0.2485 0.7596; 0.0054 0.5073 0.5120; 0.9913 0.7502 0.2655; 0.2570 0.2488 0.5109; 0.2578 0.7458 0.5103; 0.4949 0.2464 0.2625; 0.4929 0.2463 0.7631; 0.5076 0.5041 0.0103; 0.5093 0.4988 0.5131; 0.4992 0.7484 0.2584; 0.7455 0.0010 0.7642; 0.7560 0.2476 0.0106; 0.7573 0.2464 0.5154; 0.7562 0.7503 0.0105", "Zr": "0.9950 0.2508 0.2632; 0.9995 0.5004 0.0112; 0.9956 0.7499 0.7641; 0.2457 0.0010 0.2624; 0.2437 0.0020 0.7605; 0.2517 0.2451 0.0075; 0.2448 0.5030 0.7617; 0.2559 0.7510 0.0138; 0.5048 0.0034 0.0126; 0.5060 0.0013 0.5112; 0.4937 0.7477 0.7615; 0.7450 0.0082 0.2618; 0.7440 0.5041 0.2631; 0.7461 0.5001 0.7633; 0.7542 0.7507 0.5143", "Ta": "0.2450 0.5028 0.2570", "O": "0.1482 0.1317 0.1443; 0.1031 0.1386 0.3924; 0.1501 0.1290 0.6351; 0.1115 0.1393 0.8835; 0.0917 0.3851 0.1515; 0.1676 0.3924 0.3935; 0.0932 0.3800 0.6406; 0.1563 0.3870 0.8990; 0.1548 0.6187 0.1409; 0.1027 0.6351 0.3882; 0.1487 0.6297 0.6370; 0.1002 0.6312 0.8923; 0.1073 0.8679 0.1611; 0.1643 0.8935 0.4147; 0.0880 0.8877 0.6565; 0.1589 0.8785 0.8982; 0.3955 0.1250 0.1378; 0.3541 0.1148 0.3902; 0.3986 0.1193 0.6383; 0.3550 0.1165 0.8886; 0.3337 0.3691 0.1625; 0.4150 0.3559 0.4118; 0.3402 0.3619 0.6574; 0.4089 0.3617 0.9095; 0.3984 0.6164 0.1426; 0.3451 0.6067 0.3847; 0.3988 0.6182 0.6349; 0.3529 0.6163 0.8907; 0.3507 0.8671 0.1543; 0.4124 0.8532 0.4079; 0.3398 0.8616 0.6545; 0.4076 0.8620 0.9064; 0.6430 0.1366 0.1397; 0.6036 0.1332 0.3894; 0.6490 0.1304 0.6402; 0.6023 0.1347 0.8904; 0.5841 0.3915 0.1607; 0.6636 0.3878 0.4094; 0.5902 0.3844 0.6579; 0.6578 0.3897 0.9097; 0.6479 0.6353 0.1403; 0.5981 0.6309 0.3897; 0.6485 0.6291 0.6397; 0.6024 0.6352 0.8915; 0.5949 0.8887 0.1563; 0.6600 0.8875 0.4042; 0.5914 0.8849 0.6549; 0.6550 0.8892 0.9064; 0.8857 0.1325 0.1472; 0.8538 0.1183 0.3959; 0.9004 0.1201 0.6412; 0.8493 0.1226 0.8859; 0.8400 0.3766 0.1447; 0.9117 0.3686 0.4025; 0.8424 0.3649 0.6525; 0.9080 0.3625 0.8992; 0.9002 0.6255 0.1404; 0.8518 0.6208 0.3919; 0.8996 0.6180 0.6418; 0.8491 0.6125 0.8955; 0.8442 0.8691 0.1540; 0.9120 0.8664 0.4050; 0.8401 0.8679 0.6508; 0.8943 0.8569 0.8951"}}, "notes_on_the_results": {"doubts": ["In LDA the band with the layers changing roles settled on another way than in r²SCAN+rVV10, so its top (52.2 meV per formula unit) isn't counted as this route's barrier."]}, "run_times": ["tighter r²SCAN+rVV10 relaxations of the phases in our DFT code, 15 runs (96 atoms): 50 to 138 s each on 8 vCPUs (AMD EPYC, Intel Xeon).", "one route's r²SCAN+rVV10 relaxations and elastic bands in our DFT code, with starts and steps from PET-MAD, 4 runs (96 atoms): 609 to 1,910 s each on 8 vCPUs (AMD EPYC).", "a search for paths with PET-MAD, and its r²SCAN+rVV10 saddles in our DFT code, 2 runs (96 atoms): 1,134 to 1,902 s each on 16 vCPUs (AMD EPYC).", "r²SCAN+rVV10 single points in our DFT code, with a search for lower electronic states and Bader charges (96 atoms): 1,490 s on 16 vCPUs (AMD EPYC).", "the phases, bands and saddle relaxed again in r²SCAN, in our DFT code, with steps from PET-MAD (96 atoms): 2,388 s on 8 vCPUs (AMD EPYC).", "tighter r²SCAN relaxations of the phases in our DFT code (96 atoms): 235 s on 8 vCPUs (AMD EPYC).", "r²SCAN single points in our DFT code, with a search for lower electronic states (96 atoms): 687 s on 16 vCPUs (AMD EPYC).", "the phases, bands and saddle relaxed again in PBEsol, in our DFT code, with steps from PET-MAD (96 atoms): 1,920 s on 8 vCPUs (AMD EPYC).", "tighter PBEsol relaxations of the phases in our DFT code (96 atoms): 371 s on 8 vCPUs (Intel Xeon).", "PBEsol single points in our DFT code, with a search for lower electronic states (96 atoms): 333 s on 16 vCPUs (AMD EPYC).", "the phases, bands and saddle relaxed again in LDA, in our DFT code, with steps from PET-MAD (96 atoms): 3,190 s on 8 vCPUs (AMD EPYC).", "tighter LDA relaxations of the phases in our DFT code (96 atoms): 257 s on 8 vCPUs (Intel Xeon).", "LDA single points in our DFT code, with a search for lower electronic states (96 atoms): 271 s on 16 vCPUs (AMD EPYC).", "HSE06 single points in our DFT code, with a search for lower electronic states (96 atoms): 105 s on one H200.", "r²SCAN+rVV10 single points in our DFT code, with a search for lower electronic states and Berry phases (96 atoms): 1,730 s on 16 vCPUs (AMD EPYC).", "r²SCAN single points in our DFT code, with a search for lower electronic states and Berry phases (96 atoms): 1,120 s on 16 vCPUs (AMD EPYC).", "PBEsol single points in our DFT code, with a search for lower electronic states and Berry phases (96 atoms): 957 s on 16 vCPUs (AMD EPYC).", "LDA single points in our DFT code, with a search for lower electronic states and Berry phases (96 atoms): 708 s on 16 vCPUs (AMD EPYC).", "r²SCAN+rVV10 single points in our DFT code, with a search for lower electronic states, 3 runs (96 atoms): 85 to 182 s each on 16 vCPUs (AMD EPYC).", "HSE06 single points in our DFT code, with a search for lower electronic states (96 atoms): 93 s on one H100."]}